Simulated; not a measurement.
{"formula": "NiIr2Zn5", "space_group": "I4/mmm", "property": "magnetic ground state among collinear orders", "method": {"name": "r²SCAN", "program": "dft", "known_error": "On metals of V to Ni other than oxides and halides in our tests, it told rightly whether a magnet has a net moment or is an antiferromagnet in 82 of 96, made strong magnets' net moments 14% too large on average, and gave moments to 13 of 22 that have no magnetic order. Its competing phases and elements may have used any of our builds. Put on one zero, their energies agreed within 0.13 meV per atom in nine of ten, but about one magnetic run in fifty ended in another state."}, "notes": ["The moments are spins alone, and a site's is that within a sphere whose radius is about 0.4 of its atom's shortest bond.", "The values with spin–orbit coupling rest on a further run, with no atom moved and the spins started along c. All the others leave it out.", "Moments that are too large can reverse the polarisation's sign, as they do in iron.", "In our tests r²SCAN made most magnetic metals' net moments too large, a few by over half. A weak moment can be several times too large, and even a large one may not be real."], "caution": "Some of these results are doubtful; see the notes after them.", "structure": {"cell": {"a": 5.862, "c": 6.122}, "sites": [["Ni", "2a", 0, 0, 0], ["Ir", "4c", 0, 0.5, 0], ["Zn", "2b", 0, 0, 0.5], ["Zn", "8f", 0.25, 0.25, 0.25]], "relaxed_in": "r²SCAN", "starting_structure": "a calculated one from the Alexandria database"}, "values": {"magnetic_order": "ferromagnetic", "kind_of_order_is_decided_in_this_method": true, "net_moment_μB_per_formula_unit": 0.23, "magnetisation_T": 0.026, "site_moments_μB": {"Ni": 0.24}, "spin_polarisation_at_fermi_level_percent": -5, "with_spin_orbit": {"sizes_of_spin_moments_μB": {"Ni": 0.18}, "net_spin_moment_μB_per_formula_unit": 0.17}, "without_it_on_the_same_k_points": {"sizes_of_spin_moments_μB": {"Ni": 0.18}, "net_spin_moment_μB_per_formula_unit": 0.15}, "list_of_orders": [{"order": "parallel spins", "energy_meV_per_magnetic_atom": 0}, {"order": "no moments", "energy_meV_per_magnetic_atom": 5.8}]}, "ground_state": {"method": "r²SCAN", "program": "dft", "energy_above_hull_meV_per_atom": 56}, "notes_on_the_results": {"notes": ["By their coarse meshes of k-points, the list's energies can be several meV off.", "The polarisation is averaged over about 0.1 eV, and is negative since it favours the minority spin.", "DFT often gives a metal weak moments that the real one lacks, so this one's may not be real.", "This is the lowest state found from five collinear starts. The list's distances and energies, per Ni, are from rougher runs with fewer k-points, on the structure relaxed from parallel spins. With the full k-points, and relaxed only where that promised a gain, the best other state lies 9.6 meV per Ni higher."]}}